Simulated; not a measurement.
{"formula": "CuMg2InS4", "space_group": "I-42m", "property": "orbital make-up of the electronic states", "method": {"name": "r²SCAN, with Löwdin's projections of the states", "program": "our DFT code", "known_error": "In our tests on 61 crystals, our DFT code and VASP agreed within 0.05 eV on a centre and 1 point on a share nine times in ten, but another choice of orbitals often changes a share by 10 to 60% of itself, and typically moves a centre by 0.1 eV, or by 0.3 for an early metal's d and 0.7 for a metal's p."}, "notes": ["Our DFT code projects the states on free atoms' orbitals, made orthogonal by Löwdin's method, and our own script averages over energy, so counts and shares are approximate.", "A shell's centre is the mean energy of the middle 80% of its filled states, over all its element's atoms, and its marks are the means around their 10% and 90% points. Its count includes its share of the bonds, so a formally empty shell has one too.", "Energies are from the valence-band top, and states are counted down to −12 eV, or −17 for In 5s, In 5p and S 3p. A shell may have gaps between its marks, so its centre is a mean and needn't be a level. Weight in a distant band can pull a mark far out, and the centre too.", "The shares of the highest filled and the lowest empty state are means over any states that are degenerate with them. Those within 0.3 eV can differ, since a flatter band nearby can outweigh that state.", "These states are calculated without spin–orbit coupling, which would split In 5p.", "The remaining notes are on the crystal's structure and ground state.", "r²SCAN puts Cu's and Ag's filled d levels too high, so such a compound's gap is typically 0.6 to 1.1 eV too narrow, and can close."], "caution": "Some of these results are doubtful; see the notes after them.", "structure": {"cell": {"a": 5.609, "c": 11.158}, "sites": [["Cu", "2a", 0, 0, 0], ["Mg", "4d", 0, 0.5, 0.25], ["In", "2b", 0, 0, 0.5], ["S", "8i", 0.2385, 0.2385, 0.1223]], "relaxed_in": "r²SCAN", "starting_structure": "a calculated one, made by putting other elements into a structure from the Materials Project or the Crystallography Open Database and relaxing it with the learned potential PET-OMat"}, "values": {"filled_shells": {"Cu 3d": {"electrons_per_atom": 9.8, "centre_eV": -0.93, "lower_mark_eV": -3.0, "upper_mark_eV": -0.2}, "In 5s": {"electrons_per_atom": 1.0, "centre_eV": -7.06, "lower_mark_eV": -13.4, "upper_mark_eV": -4.4}, "In 5p": {"electrons_per_atom": 1.6, "centre_eV": null, "lower_mark_eV": null, "upper_mark_eV": -2.1}, "S 3p": {"electrons_per_atom": 5.1, "centre_eV": -3.18, "lower_mark_eV": -4.9, "upper_mark_eV": -1.4}}, "shares_within_0.3_eV_of_the_valence_band_top_percent": {"Cu 3d": 65, "S 3p": 30, "In 5p": 1, "the rest": 4}, "shares_within_0.3_eV_of_the_conduction_band_bottom_percent": {"In 5s": 25, "S 3p": 19, "Cu 3d": 3, "In 5p": 1, "the rest": 52}, "shares_of_the_highest_filled_state_percent": {"Cu 3d": 57, "S 3p": 40, "the rest": 3}, "shares_of_the_lowest_empty_state_percent": {"In 5s": 25, "S 3p": 13, "Cu 3d": 2, "the rest": 59}}, "ground_state": {"method": "r²SCAN", "program": "our DFT code", "energy_above_hull_meV_per_atom": 28, "magnetic_order": "none"}, "notes_on_the_results": {"notes": ["Part of In 5p lies far down, among the s bands, which pull its lower mark down to −12.8 eV, and can pull its centre too, which comes out at −6.38 eV, so neither is given as a value.", "The rest of the states lies in shells that aren't named, such as most elements' outer s, or in no orbital, as between the atoms. At the conduction-band bottom it is so large that the named shells are a poor description. Most metals' empty p shells aren't projected on, so their neighbours' counts and shares take in part of that weight."]}, "run_times": {"this_property": ["Our DFT code, r²SCAN single point with density of states (8 atoms, 5×5×5 k-mesh, 11×11×11 k-mesh for the density of states): 9 s on 16 vCPUs (AMD EPYC)."]}}